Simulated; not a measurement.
{"title": "HCl breaking the Ge–Ge back bond of (*Ge)₂(*GeCl)GeCl, on Ge(100)-(2×1), with one Cl on each dimer atom", "sort": "cleavage of a back bond", "process": "chemical etching, by neutral molecules or atoms in a vacuum, with no ions, light or solvent", "equation": "(*Ge)₂(*GeCl)GeCl + HCl(g) → (*Ge)(*GeCl)GeCl₂ + *GeH", "notation": "A star marks an atom that is bound to the rest of the solid, a dot a dangling bond, and (g) one molecule or atom in the gas.", "surface": "Ge(100)-(2×1), with one Cl on each dimer atom.", "molecules": ["HCl, hydrogen chloride"], "series": [{"series": "A molecule breaks one of a surface atom's bonds (the proton's relay: none; the surface: Ge(100)-(2×1), with one Cl on each dimer atom; the site: 1; the bond: to *Ge (a back bond); the atom's end groups: Cl; the atom's bonds to the solid: 3)", "what_changes": "the etchant", "here": "HCl"}, {"series": "A molecule breaks one of a surface atom's bonds (the etchant: HCl; the proton's relay: none; the surface: Ge(100)-(2×1), with one Cl on each dimer atom; the site: 1; the atom's end groups: Cl; the atom's bonds to the solid: 3; the kind of bond: one to the solid)", "what_changes": "the bond", "here": "to *Ge (a back bond)"}, {"series": "A molecule breaks one of a surface atom's bonds (the etchant: HCl; the proton's relay: none; the atom's end groups: Cl; the atom's bonds to the solid: 3; the kind of bond: one to the solid)", "what_changes": "the surface and its site, and where an atom has unlike bonds the one that breaks", "here": "Ge(100)-(2×1), with one Cl on each dimer atom; site 1; (*Ge)₂(*GeCl)GeCl; bond to *Ge (a back bond)"}, {"series": "A molecule breaks one of a surface atom's bonds (the etchant: HCl; the proton's relay: none; the surface: Ge(100)-(2×1), with one Cl on each dimer atom; the site: 1; the atom's end groups at first: Cl; the kind of bond: one to the solid; the earlier steps' gas: HCl)", "what_changes": "the number of earlier steps on that atom, and where an atom has unlike bonds the one that breaks", "here": "0, (*Ge)₂(*GeCl)GeCl, bond to *Ge (a back bond)"}, {"series": "A molecule breaks one of a surface atom's bonds (the etchant: HCl; the proton's relay: none; the surface: Ge(100)-(2×1), with one Cl on each dimer atom; the site: 1; the atom's end groups at first: Cl; the kind of bond: one to the solid; the earlier steps' gas: Cl₂)", "what_changes": "the number of earlier steps on that atom, and where an atom has unlike bonds the one that breaks", "here": "0, (*Ge)₂(*GeCl)GeCl, bond to *Ge (a back bond)"}, {"series": "A molecule breaks one of a surface atom's bonds (the etchant: HX; the proton's relay: none; the surface: Ge(100)-(2×1), with one X on each dimer atom; the site: 1; the bond: to *Ge (a back bond); the atom's end groups: X; the atom's bonds to the solid: 3)", "what_changes": "the halogen X", "here": "Cl"}], "method": {"slab": "The slab was cut from the bulk crystal, with 7 atomic layers and an H-capped back. The lowest 2 layers and their H are held. For this record DFT relaxed all but the 32 held atoms of the slab's 80 (Ge₅₆H₁₆Cl₈), in a periodic cell of 11.31 by 11.31 Å at 90° (1.28 nm²) that is 27.5 Å high.", "dft": "Plane-wave PAW DFT, with a cutoff of 510 eV (around which the plane waves fade out), a 2×2 mesh of k-points shifted from Γ by 0.5 and 0.5 of a step, Gaussian smearing of 0.01 eV and a dipole correction. Each gas is one molecule in a box, at the same cutoff. Structures were converged on r²SCAN+rVV10's own forces, to 0.03 eV/Å unless a doubt says otherwise, by our optimiser, in which a learned potential only chooses the next point. Each energy is then a single point with a search for lower electronic states, magnetic ones included. The values in HSE06-D3(BJ), rev-vdW-DF2, RPBE and ωB97M-V are such single points on r²SCAN+rVV10's structures, and not those methods' own minima or saddles. RPBE has no dispersion term, so can put a state that dispersion binds, as it does a large adsorbed molecule, far too high.", "search": "Paths were searched with the potential PET-MAD (PET-MAD-S 1.6, learned from r²SCAN without spin), with D3(BJ) added. From 2 choices of reacting atoms it relaxed 96 poses with the bonds half made, tried to climb from 2 of them to saddles, and drove the bonds from 10 other starts, and found 7 paths, repeats included. 4 of the lowest paths were then tried in DFT. The record gives one that runs downhill from the gas if there is one, and otherwise the lowest, preferring those without side reactions. Each saddle has a negative curvature in DFT, and was followed down on both sides. A lower path, or another reaction altogether, may exist. Any barrier between the gas and the path's start wasn't searched for in DFT. Beside those counts, a second search from 22 new starts, with another learned potential, offered DFT two further paths. The lowest product was also sought by a second search, from new starts.", "zero_point_terms": "They are harmonic, from the vibrations of 10 atoms at and around the reacting bonds, with all the others held.", "warnings": "The optimiser's points go through the program's interface for dynamics, which can warn of a trajectory's energy whenever the search jumps to an unrelated structure. A real change of electronic state at a given structure shows against its single point, and is then listed as a doubt."}, "known_errors": ["Where 17 saddles from the same search were set against experiments, mostly for small molecules on silicon and metals, r²SCAN+rVV10's energy from the gas was off by 0.38 eV on average (70% of their mean size), and too low in 16. Against seven measured activation energies of eliminations from silanes, halodisilanes and germanes in the gas, r²SCAN+rVV10 with zero-point terms was off by 0.18 eV on average (8%), and missed our mark on the changes between like reactions (0.28 eV off, or about 100% of their mean size). On those molecules ωB97M-V (7%) and CCSD(T) (5%) met our marks. The highest step of one atom's removal didn't predict the measured activation energies of eight whole etches of Si and SiO₂, and missed our mark. Three of those, all by halogens or their atoms, had a stage for which no path to a stable product was found, and the other five were off by 0.8 eV on average (about 80%).", "In a random 44 steps with a whole barrier, a harder search from another seed moved that by a mean 0.04 eV (3%), and lowered no highest saddle by over 0.05 eV, but in two it found only a barrier 0.3 or 0.5 eV (5 or 48%) higher. Of eight with a partial or stray path, it lowered one by 1.05 eV (75% of those barriers' mean). Of 11 with no barrier, it gave a saddle in one. ", "Energies are electronic ones, extrapolated to no smearing, with no zero-point, thermal or entropy terms and no spin–orbit coupling. They hold for this slab and coverage, and the slab's size wasn't varied for this case."], "reacting_bonds": {"mechanism_searched": "The reacting Ge atom gains Cl, and the Ge atom from which it parts gains H.", "site_and_mechanism": "directly", "bonds_to_form": ["Ge49–Cl81", "Ge42–H82"], "bonds_to_break": ["Cl81–H82", "Ge49–Ge42"]}, "outcome": "One saddle was found on the path.", "values": [{"quantity": "barrier", "definition": "The energy of the saddle less that of the adsorbed complex. The path itself starts 0.12 eV above the latter, and no barrier between those two was calculated.", "eV": {"r²SCAN+rVV10": 1.57, "HSE06-D3(BJ)": 1.66, "rev-vdW-DF2": 1.46, "RPBE": 2.09, "ωB97M-V": 1.79}, "agreement": "The slab's 4 methods with dispersion span 0.33 eV, or 21% of r²SCAN+rVV10's value.", "zero_point_term_to_add_eV": {"r²SCAN+rVV10": -0.06}}, {"quantity": "saddle's energy from the gas", "definition": "The energy of the saddle less that of the reactants apart. It's negative where the saddle lies below the gas's level.", "eV": {"r²SCAN+rVV10": 1.41, "HSE06-D3(BJ)": 1.5, "rev-vdW-DF2": 1.32, "RPBE": 2.15, "ωB97M-V": 1.64}, "agreement": "The slab's 4 methods with dispersion agree on the sign, and span 0.32 eV, or 23% of r²SCAN+rVV10's value. RPBE, without dispersion, has the same sign as r²SCAN+rVV10.", "zero_point_term_to_add_eV": {"r²SCAN+rVV10": -0.04}}, {"quantity": "reverse barrier", "definition": "The energy of the saddle less that of the path's end.", "eV": {"r²SCAN+rVV10": 1.08, "HSE06-D3(BJ)": 1.07, "rev-vdW-DF2": 0.96, "RPBE": 1.09, "ωB97M-V": 1.32}, "agreement": "The slab's 4 methods with dispersion span 0.36 eV, or 33% of r²SCAN+rVV10's value.", "zero_point_term_to_add_eV": {"r²SCAN+rVV10": -0.08}}, {"quantity": "largest rise", "definition": "Each method's own largest rise from one state to a later one, between the reactants and the products, among the states that it calculated. In r²SCAN+rVV10 it's from the adsorbed complex to the saddle.", "eV": {"r²SCAN+rVV10": 1.57, "HSE06-D3(BJ)": 1.66, "rev-vdW-DF2": 1.46, "RPBE": 2.15, "ωB97M-V": 1.79}, "agreement": "The slab's 4 methods with dispersion span 0.33 eV, or 21% of r²SCAN+rVV10's value.", "zero_point_term_to_add_eV": {"r²SCAN+rVV10": -0.06}}, {"quantity": "adsorption energy", "definition": "The energy of the adsorbed complex less that of the reactants apart. It's negative where the gas binds, before it reacts. Only places near the reacting sites were searched.", "eV": {"r²SCAN+rVV10": -0.16, "HSE06-D3(BJ)": -0.17, "rev-vdW-DF2": -0.14, "RPBE": 0.07, "ωB97M-V": -0.15}, "agreement": "The slab's 4 methods with dispersion agree on the sign, and span 0.03 eV, or 19% of r²SCAN+rVV10's value. RPBE, without dispersion, has the opposite sign to r²SCAN+rVV10.", "zero_point_term_to_add_eV": {"r²SCAN+rVV10": 0.02}}, {"quantity": "reaction energy", "definition": "The energy of the path's end less that of the reactants apart. It's negative where the step releases energy. The product is the minimum in which this path ends, and may not be the lowest.", "eV": {"r²SCAN+rVV10": 0.32, "HSE06-D3(BJ)": 0.42, "rev-vdW-DF2": 0.36, "RPBE": 1.07, "ωB97M-V": 0.31}, "agreement": "The slab's 4 methods with dispersion agree on the sign, and span 0.11 eV, or 34% of r²SCAN+rVV10's value. RPBE, without dispersion, has the same sign as r²SCAN+rVV10.", "zero_point_term_to_add_eV": {"r²SCAN+rVV10": 0.05}}], "rate_constants": {"about": "log₁₀ of rates in s⁻¹ over one saddle at one site, by harmonic transition-state theory. Each takes its method's energies, and r²SCAN+rVV10's quantum vibrations of the atoms that the zero-point terms cover, with those under 50 cm⁻¹ raised to that. The spread is that of the methods with dispersion. It isn't the whole error, since tunnelling, other paths, anharmonic motion and the other atoms' entropy are left out. None is given where a barrier is too low for the theory, or from a molecule that the method binds by under 3kT. They haven't been checked against measurements, and aren't rates of growth or etching.", "tables": [{"of": "From the gas over the saddle. It's for a free site and an ideal gas at 1 Torr, and holds while adsorbed molecules mostly desorb again. None is given where they would mostly fill the site.", "rates": [{"celsius": 25, "log10_per_second": {"r²SCAN+rVV10": -20.4, "HSE06-D3(BJ)": -22.0, "rev-vdW-DF2": -19.0, "RPBE": -33.0, "ωB97M-V": -24.3}, "spread_in_decades": 5.3}, {"celsius": 250, "log10_per_second": {"r²SCAN+rVV10": -10.5, "HSE06-D3(BJ)": -11.3, "rev-vdW-DF2": -9.7, "RPBE": -17.7, "ωB97M-V": -12.7}, "spread_in_decades": 3.0}, {"celsius": 600, "log10_per_second": {"r²SCAN+rVV10": -5.0, "HSE06-D3(BJ)": -5.6, "rev-vdW-DF2": -4.6, "RPBE": -9.3, "ωB97M-V": -6.4}, "spread_in_decades": 1.8}]}, {"of": "From the adsorbed complex over the saddle. The molecule can desorb instead, so this doesn't rank gases by how readily they react.", "rates": [{"celsius": 25, "log10_per_second": {"r²SCAN+rVV10": -14.4, "HSE06-D3(BJ)": -15.9, "rev-vdW-DF2": -12.5, "RPBE": null, "ωB97M-V": -18.1}, "spread_in_decades": 5.6}, {"celsius": 250, "log10_per_second": {"r²SCAN+rVV10": -3.6, "HSE06-D3(BJ)": -4.5, "rev-vdW-DF2": null, "RPBE": null, "ωB97M-V": null}}]}, {"of": "Backwards from the path's end over the saddle.", "rates": [{"celsius": 25, "log10_per_second": {"r²SCAN+rVV10": -4.2, "HSE06-D3(BJ)": -4.0, "rev-vdW-DF2": -2.1, "RPBE": -4.2, "ωB97M-V": -8.3}, "spread_in_decades": 6.2}, {"celsius": 250, "log10_per_second": {"r²SCAN+rVV10": 3.3, "HSE06-D3(BJ)": 3.3, "rev-vdW-DF2": 4.4, "RPBE": 3.2, "ωB97M-V": 0.9}, "spread_in_decades": 3.5}, {"celsius": 600, "log10_per_second": {"r²SCAN+rVV10": 7.2, "HSE06-D3(BJ)": 7.3, "rev-vdW-DF2": 8.0, "RPBE": 7.2, "ωB97M-V": 5.9}, "spread_in_decades": 2.1}]}]}, "notes": ["A separate search over sites and conformers found no product of this equation alone that lies more than 0.05 eV below this path's."], "states": {"about": "All of these are r²SCAN+rVV10's, unless a key names another method. An atom's number is its place in the cell, and a bonded neighbour is any atom within about 1.3 times the sum of the covalent radii, which at a saddle can be a mere contact. Energies count from the surface before the step, with any arriving gas far away. An imaginary wavenumber is from DFT's curvature along a direction that the optimiser's model gave, so its size is a lower limit. Stiff vibrations are the harmonic ones above 1300 cm⁻¹, of the atoms around the reacting bonds alone. Bader's charges are left out where their basins were doubtful, and on a slab with covalent bonds between like atoms, where their signs can mislead. Löwdin's are on another scale, and are too positive by the electrons that their orbitals miss, as their mean shows. A slab's gap and edges are those of the whole thin slab at its k-points, surface states and underside included, so they aren't the material's own. Those points omit Γ, so they can overstate even the slab's gap, and serve only to compare states. Where a molecule has no bound empty level, its LUMO is a state of its box. The dipole is the whole cell's, and is positive where its positive end is on top.", "in_order": [{"state": "the surface before the step", "is": "a minimum", "lengths_Å": {"Ge49–Ge42": 2.45}, "bonded_neighbours_Å": {"Ge42": "Ge49 2.45, Ge50 2.45, Ge37 2.46, Ge34 2.47", "Ge49": "Cl73 2.15, Ge41 2.45, Ge42 2.45, Ge52 2.52"}, "loewdin_charges_e": {"Ge42": -0.01, "Ge49": 0.32, "mean of all atoms": 0.03}, "gap_eV": {"r²SCAN+rVV10": 1.32, "HSE06-D3(BJ)": 1.74}, "band_edges_from_the_vacuum_eV": {"r²SCAN+rVV10": {"highest_filled": -6.41, "lowest_empty": -5.09}, "HSE06-D3(BJ)": {"highest_filled": -6.68, "lowest_empty": -4.93}}, "dipole_e_Å": -1.13}, {"state": "the arriving gas", "is": "a molecule of HCl", "lengths_Å": {"Cl81–H82": 1.28}, "stiff_vibrations_per_cm": [2972], "bonded_neighbours_Å": {"Cl81": "H82 1.28", "H82": "Cl81 1.28"}, "loewdin_charges_e": {"Cl81": -0.19, "H82": 0.28, "mean of all atoms": 0.05}, "homo_lumo_gap_eV": {"r²SCAN+rVV10": 7.77, "HSE06-D3(BJ)": 8.29}}, {"state": "the adsorbed complex", "is": "a minimum off the path, the lowest that was found with the gas whole, which may lie at another site", "energy_eV": -0.16, "lengths_Å": {"Cl81–H82": 1.28, "H82–Cl78": 2.8, "H82–Cl77": 2.84}, "stiff_vibrations_per_cm": [2927], "bonded_neighbours_Å": {"Cl77": "Ge53 2.16", "Cl78": "Ge54 2.16", "Cl81": "H82 1.28", "H82": "Cl81 1.28"}, "loewdin_charges_e": {"Cl77": -0.2, "Cl78": -0.2, "Cl81": -0.19, "H82": 0.26, "mean of all atoms": 0.03}, "gap_eV": {"r²SCAN+rVV10": 1.32, "HSE06-D3(BJ)": 1.74}, "dipole_e_Å": -1.31}, {"state": "the path's start", "is": "a minimum", "energy_eV": -0.05, "lengths_Å": {"Ge49–Cl81": 3.76, "Ge42–H82": 3.36, "Cl81–H82": 1.31, "Ge49–Ge42": 2.46}}, {"state": "the saddle", "is": "a saddle", "energy_eV": 1.41, "lengths_Å": {"Ge49–Cl81": 3.02, "Ge42–H82": 1.72, "Cl81–H82": 1.9, "Ge49–Ge42": 2.9}, "angles_deg": {"H82–Cl81–Ge49": 35, "Ge42–Ge49–Cl81": 70, "Cl81–H82–Ge42": 139, "Ge49–Ge42–H82": 36}, "imaginary_wavenumber_per_cm": 423, "bonded_neighbours_Å": {"Ge42": "H82 1.72, Ge50 2.44, Ge37 2.45, Ge34 2.48, Ge49 2.90", "Ge49": "H82 1.82, Cl73 2.14, Ge41 2.46, Ge52 2.50, Ge42 2.90", "Cl81": "none", "H82": "Ge42 1.72, Ge49 1.82"}, "loewdin_charges_e": {"Ge42": 0.1, "Ge49": 0.44, "Cl81": -0.43, "H82": 0.07, "mean of all atoms": 0.03}, "gap_eV": {"r²SCAN+rVV10": 1.22, "HSE06-D3(BJ)": 1.63}, "dipole_e_Å": -1.17}, {"state": "the path's end", "is": "a minimum", "energy_eV": 0.32, "lengths_Å": {"Ge49–Cl81": 2.16, "Ge42–H82": 1.53, "Cl81–H82": 2.69, "Ge49–Ge42": 3.66}, "stiff_vibrations_per_cm": [2061], "bonded_neighbours_Å": {"Ge42": "H82 1.53, Ge34 2.43, Ge37 2.43, Ge50 2.45", "Ge49": "Cl81 2.16, Cl73 2.17, Ge52 2.52, Ge41 2.55", "Cl81": "Ge49 2.16", "H82": "Ge42 1.53"}, "loewdin_charges_e": {"Ge42": 0.09, "Ge49": 0.53, "Cl81": -0.19, "H82": -0.05, "mean of all atoms": 0.03}, "gap_eV": {"r²SCAN+rVV10": 1.3, "HSE06-D3(BJ)": 1.72}, "dipole_e_Å": -1.15}]}, "structures": {"about": "Positions in Å of the reacting groups and the atoms that hold them, with the vacuum along +z. The minima and saddles are r²SCAN+rVV10's. The slab is periodic in its plane, so two bonded atoms may be printed a cell apart.", "the path's start": "Ge34 5.65 8.49 12.77; Ge37 8.46 5.68 12.49; Ge41 4.32 4.19 14.00; Ge42 7.12 7.00 14.11; Ge49 6.22 5.04 15.30; Ge50 9.10 7.93 15.24; Ge52 8.02 3.30 15.22; Cl73 5.73 5.16 17.40; Cl81 5.56 8.45 16.74; H82 6.82 8.56 17.07", "the saddle": "Ge34 5.63 8.52 12.71; Ge37 8.48 5.61 12.46; Ge41 4.30 4.15 14.03; Ge42 7.23 7.09 13.95; Ge49 6.22 4.80 15.42; Ge50 9.06 7.99 15.29; Ge52 8.14 3.21 15.21; Cl73 5.99 4.97 17.54; Cl81 4.26 7.08 15.62; H82 6.00 6.57 15.05", "the path's end": "Ge34 5.66 8.56 12.60; Ge37 8.49 5.67 12.43; Ge41 4.31 4.11 14.21; Ge42 7.15 7.11 13.86; Ge49 6.03 4.41 16.06; Ge50 8.97 7.96 15.25; Ge52 8.12 3.21 15.32; Cl73 5.55 3.00 17.64; Cl81 6.10 6.25 17.18; H82 6.15 6.13 14.49"}, "run_times": ["search for the step's paths with the learned potential PET-MAD and D3(BJ) (82 atoms): 760 s on 16 vCPUs (AMD EPYC).", "starts for a second search with the learned potential PET-MAD and D3(BJ) (82 atoms): 338 s on 8 vCPUs (AMD EPYC).", "searches for saddles and their ends with a learned potential, and not DFT (82 atoms): 32 s on one shared H100.", "single points on a second search's paths with the learned potential PET-MAD and D3(BJ) (82 atoms): 64 s on 4 vCPUs (AMD EPYC).", "r²SCAN+rVV10 relaxation, with the learned potential PET-MAD choosing the steps, 6 runs (80 to 82 atoms): 43 to 130 s each on 16 vCPUs (AMD EPYC, Intel Xeon).", "r²SCAN+rVV10 single point, with a search for lower electronic states, 9 runs (80 to 82 atoms): 93 to 394 s each on 16 vCPUs (AMD EPYC, Intel Xeon).", "r²SCAN+rVV10 relaxation of a molecule in the DFT code, with the learned potential PET-MAD choosing the steps (2 atoms): 11 s on 8 vCPUs (AMD EPYC).", "r²SCAN+rVV10 single point of a molecule in the DFT code, with a search for lower electronic states (2 atoms): 14 s on 8 vCPUs (AMD EPYC).", "r²SCAN+rVV10 search for saddles and their ends in the DFT code, with the learned potential PET-MAD choosing the steps (82 atoms): 881 s on 16 vCPUs (AMD EPYC).", "search for the lowest product with the learned potential PET-MAD and D3(BJ) (82 atoms): 214 s on 16 vCPUs (AMD EPYC).", "first guesses at the step's saddles with the learned potential PET-MAD and D3(BJ) (82 atoms): 190 s on 16 vCPUs (Intel Xeon).", "relaxations with a learned potential, and not DFT (82 atoms): 24 s on one shared H100.", "checks of the proposed structures with the learned potential PET-MAD and D3(BJ) (82 atoms): 17 s on 8 vCPUs (Intel Xeon).", "rev-vdW-DF2 single point of a molecule in the DFT code, with a search for lower electronic states (2 atoms): 8 s on 8 vCPUs (AMD EPYC).", "RPBE single point of a molecule in the DFT code, with a search for lower electronic states (2 atoms): 5 s on 8 vCPUs (AMD EPYC).", "HSE06-D3(BJ) single point of a molecule in the DFT code, with a search for lower electronic states (2 atoms): 11 s on 8 vCPUs (AMD EPYC).", "ωB97M-V single point of a molecule in the DFT code, with a search for lower electronic states (2 atoms): 29 s on 8 vCPUs (AMD EPYC).", "rev-vdW-DF2 single point, with a search for lower electronic states (80 atoms): 101 s on 16 vCPUs (AMD EPYC).", "RPBE single point, with a search for lower electronic states (80 atoms): 59 s on 16 vCPUs (AMD EPYC).", "HSE06-D3(BJ) single point, with a search for lower electronic states (80 atoms): 24 s on one H200.", "ωB97M-V single point, with a search for lower electronic states (80 atoms): 59 s on one H100.", "rev-vdW-DF2 single points on 3 structures in the DFT code, with a search for lower electronic states (82 atoms): 322 s on 16 vCPUs (AMD EPYC).", "RPBE single points on 3 structures in the DFT code, with a search for lower electronic states (82 atoms): 169 s on 16 vCPUs (AMD EPYC).", "HSE06-D3(BJ) single points on 3 structures in the DFT code, with a search for lower electronic states (82 atoms): 66 s on one H100.", "ωB97M-V single points on 3 structures in the DFT code, with a search for lower electronic states (82 atoms): 181 s on one H100.", "r²SCAN+rVV10 force constants by finite differences in the DFT code, 4 runs (80 to 82 atoms): 589 to 886 s each on 16 vCPUs (AMD EPYC).", "r²SCAN+rVV10 force constants by finite differences in the DFT code (2 atoms): 21 s on 8 vCPUs (AMD EPYC)."]}